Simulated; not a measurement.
{"formula": "V3Zn4", "space_group": "P2_1/m", "property": "magnetocrystalline anisotropy and orbital moments", "method": {"name": "r²SCAN with spin–orbit coupling, in the projected form, by second variation, summed by tetrahedra, without the spins' canting", "program": "dft", "known_error": "On 20 ferromagnetic metals in our tests, given their measured structures and orders, it had the measured easy direction for 16 and the anisotropy constant within a factor of two for 10, but another order can reverse its sign. r²SCAN has no unique form for spins that can tilt. On 60 random magnets with small cells, in the DFT code but with smearing, older PAW data and coarser k-meshes, the spin–orbit part in its multicollinear form, which we trust less, differed from the projected form's by a median of 21%, and had the other sign for 6."}, "notes": ["The anisotropy is for 0 K, and includes the dipolar energy. We haven't tested the orbital moments against measurements.", "The remaining notes are on the crystal's structure and ground state.", "r²SCAN can give a metal moments that are too large, or that the real one lacks, and can choose the wrong order."], "structure": {"cell": {"a": 6.572, "b": 4.102, "c": 7.626, "beta": 109.04}, "sites": [["V", "2e", -0.0001, 0.25, 0.2253], ["V", "2e", 0.1481, 0.25, 0.9614], ["V", "2e", 0.7389, 0.25, 0.8413], ["Zn", "2e", 0.2829, 0.25, 0.665], ["Zn", "2e", 0.4304, 0.25, 0.3941], ["Zn", "2e", 0.5732, 0.25, 0.1178], ["Zn", "2e", 0.8722, 0.25, 0.5424]], "relaxed_in": "r²SCAN", "starting_structure": "a calculated one from the Open Quantum Materials Database"}, "values": {"anisotropy_constant_MJ_per_m3": 0.02, "anisotropy_energy_meV_per_magnetic_atom": 0.006, "easy_axis": "b", "hard_axis": "[1 0 0.15]", "direction_is_clear_of_the_k_point_error": true, "orbital_moments_μB": {"spins along b": {"V1": -0.022, "V3": -0.02}, "spins along [0.19 0 1]": {"V1": -0.02, "V3": -0.019}}}, "ground_state": {"method": "r²SCAN", "program": "dft", "energy_above_hull_meV_per_atom": null, "magnetic_order": "ferrimagnetic", "kind_of_order_is_decided_in_this_method": false}, "notes_on_the_results": {"notes": ["In the calculated order, spins are opposed in all of the V1–V3 pairs at 2.82 Å and in all at 2.87 Å. An element's sites are numbered as they come in the structure. The real crystal's pattern can be another.", "Spin–orbit coupling is added to the collinear state by second variation. In r²SCAN the spin moments within atomic spheres are V1 1.36, V2 0.04, V3 −1.37 μB.", "The easiest direction is b. Spins along [0.19 0 1] cost 0.0060 meV per magnetic atom more, and along [1 0 0.15], the hardest, 0.0194. The barrier between the first two is K = 0.0198 MJ/m³, to within about 0.0017 from the k-points and how they are summed.", "In meV per magnetic atom, the energy along [0.19 0 1] less that along b is made of +0.0039 from spin–orbit coupling in second variation with smearing, +0.0005 from removing the smearing and +0.0015 from the dipolar fields between the atoms (without a sample's shape). Half the change in each element's spin–orbit energy is V +0.0033, Zn +0.0006. That splits what two elements cause together equally between them, and would add up to the first part if second order were exact.", "Orbital moments are means over a site's atoms, projected on orthogonalised (Löwdin) atomic orbitals, in second variation, and positive where parallel to the atom's spin.", "The dipolar part is summed over the spin density of the run without spin–orbit coupling. It leaves out each atom's field on itself, taking an atom to be all the points that lie nearest to it. With touching spheres as the atoms, it would be +0.0012 meV per magnetic atom, in place of +0.0015.", "In its projected form, r²SCAN sees the spin density only along the direction that is being tested, so a tilt of the spins away from that direction has no exchange field. Symmetry lets the spins cant when they lie along some of these directions. The projected form leaves out the energy of that canting, which can exceed the whole anisotropy, and reverse its sign.", "The finest k-mesh has 2,000 points. The directions' energies are summed on it by tetrahedra, which have no smearing but converge more slowly with the k-mesh. The density, the spin and orbital moments and the elements' shares have a Gaussian smearing of 0.1 eV. The PAW data and the cutoff, of 429 eV, are the defaults of the DFT code.", "The remaining notes are on the crystal's structure and ground state.", "The energy above the hull isn't given."]}, "run_times": {"this_property": ["r²SCAN single point (14 atoms, 250 k-points, spin-polarised): 41 s on 8 vCPUs (Intel Xeon).", "NumPy and SciPy, dipolar sum over the spin density: 6 s on 8 vCPUs (Intel Xeon).", "r²SCAN single point with force-theorem magnetic anisotropy, continued from the converged state (14 atoms, 250 k-points, 2,000-point k-mesh for the non-self-consistent bands, spin-polarised): 9.9 min on 8 vCPUs (Intel Xeon).", "Together these used 85 vCPU-minutes."]}}